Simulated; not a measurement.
{"formula": "C6H9N5O4", "space_group": "P-1", "property": "electric field gradients and quadrupole couplings", "method": {"name": "r²SCAN+rVV10", "program": "dft", "known_error": "In our tests on 74 crystals, 83 quadrupole couplings of various elements lay typically 10% from the measured ones, and within 25% four times in five, though small ones can be far off."}, "notes": ["The gradients are for atoms at rest. Vzz is the tensor's principal value of largest size. A coupling is the size of eQVzz/h, for the isotope's tabulated quadrupole moment Q (Stone, IAEA, INDC(NDS)-0833, 2021). A site's number counts its element's sites in the structure's order.", "Our tests had no ²H, and no ¹⁴N in a molecule. Where water or a CH₃, NH₃ or NH₄ group turns, a measured coupling is an average, and can be far smaller.", "The remaining notes are on the crystal's structure and ground state.", "In a crystal of molecules, the gap in r²SCAN+rVV10 was typically 35 to 45% narrower than by G₀W₀ in our tests."], "caution": "Some of these results are doubtful; see the notes after them.", "values": {"sites": {"C1": {"Vzz_1e21_V_per_m2": 1.35, "asymmetry": 0.14}, "C2": {"Vzz_1e21_V_per_m2": 4.02, "asymmetry": 0.78}, "C3": {"Vzz_1e21_V_per_m2": 2.62, "asymmetry": 0.7}, "C4": {"Vzz_1e21_V_per_m2": 2.96, "asymmetry": 0.18}, "C5": {"Vzz_1e21_V_per_m2": 3.81, "asymmetry": 0.65}, "C6": {"Vzz_1e21_V_per_m2": 3.62, "asymmetry": 0.18}, "H1": {"Vzz_1e21_V_per_m2": 2.79, "asymmetry": 0.03, "isotope": "2H", "quadrupole_coupling_size_MHz": 0.193, "highest_NQR_line_MHz": 0.146}, "H2": {"Vzz_1e21_V_per_m2": 1.46, "asymmetry": 0.15, "isotope": "2H", "quadrupole_coupling_size_MHz": 0.101, "highest_NQR_line_MHz": 0.079}, "H3": {"Vzz_1e21_V_per_m2": 2.64, "asymmetry": 0.02, "isotope": "2H", "quadrupole_coupling_size_MHz": 0.182, "highest_NQR_line_MHz": 0.138}, "H4": {"Vzz_1e21_V_per_m2": 2.83, "asymmetry": 0.06, "isotope": "2H", "quadrupole_coupling_size_MHz": 0.195, "highest_NQR_line_MHz": 0.15}, "H5": {"Vzz_1e21_V_per_m2": 2.82, "asymmetry": 0.21, "isotope": "2H", "quadrupole_coupling_size_MHz": 0.195, "highest_NQR_line_MHz": 0.156}, "H6": {"Vzz_1e21_V_per_m2": 2.17, "asymmetry": 0.24, "isotope": "2H", "quadrupole_coupling_size_MHz": 0.15, "highest_NQR_line_MHz": 0.121}, "H7": {"Vzz_1e21_V_per_m2": 3.15, "asymmetry": 0.2, "isotope": "2H", "quadrupole_coupling_size_MHz": 0.218, "highest_NQR_line_MHz": 0.174}, "H8": {"Vzz_1e21_V_per_m2": 2.93, "asymmetry": 0.2, "isotope": "2H", "quadrupole_coupling_size_MHz": 0.203, "highest_NQR_line_MHz": 0.162}, "H9": {"Vzz_1e21_V_per_m2": 3.33, "asymmetry": 0.16, "isotope": "2H", "quadrupole_coupling_size_MHz": 0.23, "highest_NQR_line_MHz": 0.182}, "O1": {"Vzz_1e21_V_per_m2": 11.6, "asymmetry": 0.19, "isotope": "17O", "quadrupole_coupling_size_MHz": 7.16, "highest_NQR_line_MHz": 2.13}, "O2": {"Vzz_1e21_V_per_m2": -11.0, "asymmetry": 0.75, "isotope": "17O", "quadrupole_coupling_size_MHz": 6.82, "highest_NQR_line_MHz": 1.88}, "O3": {"Vzz_1e21_V_per_m2": -15.0, "asymmetry": 0.08, "isotope": "17O", "quadrupole_coupling_size_MHz": 9.28, "highest_NQR_line_MHz": 2.78}, "O4": {"Vzz_1e21_V_per_m2": -13.6, "asymmetry": 0.34, "isotope": "17O", "quadrupole_coupling_size_MHz": 8.41, "highest_NQR_line_MHz": 2.47}, "N1": {"Vzz_1e21_V_per_m2": -4.82, "asymmetry": 0.73, "Vzz_axis": "at 88° to the line to its nearest atom, an H", "isotope": "14N", "quadrupole_coupling_size_MHz": 2.38, "highest_NQR_line_MHz": 2.22}, "N2": {"Vzz_1e21_V_per_m2": 5.87, "asymmetry": 0.97, "Vzz_axis": "at 31° to its shortest bond (to C)", "isotope": "14N", "quadrupole_coupling_size_MHz": 2.9, "highest_NQR_line_MHz": 2.88}, "N3": {"Vzz_1e21_V_per_m2": -6.16, "asymmetry": 0.54, "Vzz_axis": "at 84° to the line to its nearest atom, an H", "isotope": "14N", "quadrupole_coupling_size_MHz": 3.04, "highest_NQR_line_MHz": 2.7}, "N4": {"Vzz_1e21_V_per_m2": -6.48, "asymmetry": 0.59, "Vzz_axis": "at 55° to its shortest bond (to C)", "isotope": "14N", "quadrupole_coupling_size_MHz": 3.2, "highest_NQR_line_MHz": 2.88}, "N5": {"Vzz_1e21_V_per_m2": -6.26, "asymmetry": 0.43, "Vzz_axis": "at 89° to the line to its nearest atom, an H", "isotope": "14N", "quadrupole_coupling_size_MHz": 3.09, "highest_NQR_line_MHz": 2.65}}}, "structure": {"cell": {"a": 5.596, "b": 7.714, "c": 10.833, "alpha": 75.04, "beta": 75.27, "gamma": 73.79}, "sites": [["C", "2i", 0.0176, 0.4626, 0.2146], ["C", "2i", 0.0456, 0.4093, 0.6951], ["C", "2i", 0.0563, 0.8262, 0.368], ["C", "2i", 0.2765, 0.2989, 0.5146], ["C", "2i", 0.2936, 0.8365, 0.9168], ["C", "2i", 0.4759, 0.1991, 0.0183], ["H", "2i", 0.0105, 0.3236, 0.2698], ["H", "2i", 0.067, 0.1717, 0.0404], ["H", "2i", 0.1247, 0.4931, 0.847], ["H", "2i", 0.2035, 0.4639, 0.1528], ["H", "2i", 0.1799, 0.0209, 0.4118], ["H", "2i", 0.2522, 0.7131, 0.2031], ["H", "2i", 0.3189, 0.9689, 0.2576], ["H", "2i", 0.4233, 0.6, 0.5927], ["H", "2i", 0.5189, 0.2225, 0.351], ["O", "2i", 0.0953, 0.7958, 1.0004], ["O", "2i", 0.2992, 0.125, 0.0882], ["O", "2i", 0.307, 0.8954, 0.7996], ["O", "2i", 0.4789, 0.2968, 0.907], ["N", "2i", 0.0995, 0.7126, 0.2826], ["N", "2i", 0.1332, 0.1791, 0.5288], ["N", "2i", 0.2116, 0.9355, 0.3478], ["N", "2i", 0.2354, 0.4186, 0.5955], ["N", "2i", 0.4693, 0.3086, 0.4146]], "relaxed_in": "r²SCAN+rVV10", "starting_structure": "a measured one from the Crystallography Open Database"}, "ground_state": {"method": "r²SCAN+rVV10", "program": "dft", "energy_above_hull_meV_per_atom": 95, "magnetic_order": "none"}, "notes_on_the_results": {"notes": ["By Löwdin's projections, N3's p orbital along the axis of Vzz holds 1.61 electrons, and the two across it 1.30 each on average; N4's p orbital along the axis of Vzz holds 1.56 electrons, and the two across it 1.22 each on average; N5's p orbital along the axis of Vzz holds 1.62 electrons, and the two across it 1.29 each on average. These counts move charge from anions to cations, so they compare only between sites with like neighbours, and to about 0.03 electron. In our tests such counts followed large changes of a gradient, but not always those of about 10%.", "Where the asymmetry is near 1, Vzz's sign and axis say little.", "The remaining notes are on the crystal's structure and ground state.", "Its volume ends 6% smaller than in the measured structure from which it began. The calculation leaves out thermal and zero-point expansion."]}, "run_times": {"this_property": ["r²SCAN+rVV10 single point with electric field gradients (48 atoms, 105 k-points): 23 s on 16 vCPUs (AMD EPYC).", "r²SCAN+rVV10 single point (48 atoms, 105 k-points): 39 s on 16 vCPUs (AMD EPYC).", "Together these used 17 vCPU-minutes."]}}